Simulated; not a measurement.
{"formula": "CoSnTeO6", "space_group": "P-31c", "property": "orbital make-up of the electronic states", "method": {"name": "r²SCAN+U (U = 2.3 eV on Co), with Löwdin's projections of the states", "program": "our DFT code", "known_error": "In our tests on eleven compounds of Cr to Ni, VASP's U, which acts on other orbitals than our DFT code's, gave the d states 1 to 9 points more of the valence edge, in one made the lowest empty state another band's, and moved the d states' centre up by up to 0.4 eV and the anion's p down by up to 0.6 in the five where those were compared, while another choice of orbitals often changes a share by 10 to 60% of itself."}, "notes": ["Our DFT code projects the states on free atoms' orbitals, made orthogonal by Löwdin's method, and our own script averages over energy, so counts and shares are approximate.", "A shell's centre is the mean energy of the middle 80% of its filled states, over all its element's atoms, and its marks are the means around their 10% and 90% points. Its count includes its share of the bonds, so a formally empty shell has one too.", "What a shell has below the lowest energy that is counted, as in the 2s bands of N, O and F, is left out, so its count can be short.", "Energies are from the valence-band top, and states are counted down to −12 eV, or −17 for Sn 5s and Te 5s. A shell may have gaps between its marks, so its centre is a mean and needn't be a level. Weight in a distant band can pull a mark far out, and the centre too.", "The U lowers the filled states of the shell that it acts on and raises the empty ones, so these figures depend on its size.", "The shares of the highest filled and the lowest empty state are means over any states that are degenerate with them. Those within 0.3 eV can differ, since a flatter band nearby can outweigh that state.", "These states are calculated without spin–orbit coupling, which would split Sn 5p and Te 5p.", "The remaining notes are on the crystal's structure and ground state.", "In our tests on oxides, the gap in r²SCAN with a U missed measured ones by 0.5 eV on average, and was about as often too wide as too narrow.", "r²SCAN+U can choose the wrong magnetic order, or give one to a crystal that really has none."], "caution": "Some of these results are doubtful; see the notes after them.", "values": {"filled_shells": {"Co 3d": {"electrons_per_atom": 7.1, "centre_eV": -2.28, "lower_mark_eV": -4.6, "upper_mark_eV": -0.2}, "Sn 5s": {"electrons_per_atom": 0.6, "centre_eV": -6.64, "lower_mark_eV": -8.6, "upper_mark_eV": -5.2}, "Sn 5p": {"electrons_per_atom": 0.9, "centre_eV": -4.23, "lower_mark_eV": -6.1, "upper_mark_eV": -2.2}, "Te 5s": {"electrons_per_atom": 0.7, "centre_eV": -9.75, "lower_mark_eV": -10.1, "upper_mark_eV": -8.5}, "Te 5p": {"electrons_per_atom": 1.2, "centre_eV": -5.56, "lower_mark_eV": -6.2, "upper_mark_eV": -3.4}, "O 2p": {"electrons_per_atom": 5.0, "centre_eV": -2.79, "lower_mark_eV": -6.1, "upper_mark_eV": -0.7}}, "shares_within_0.3_eV_of_the_valence_band_top_percent": {"Co 3d": 56, "O 2p": 42, "the rest": 1}, "shares_within_0.3_eV_of_the_conduction_band_bottom_percent": {"O 2p": 23, "Te 5s": 19, "Sn 5s": 16, "Co 3d": 1, "the rest": 41}, "shares_of_the_highest_filled_state_percent": {"Co 3d": 51, "O 2p": 47, "the rest": 1}, "shares_of_the_lowest_empty_state_percent": {"O 2p": 19, "Te 5s": 19, "Sn 5s": 16, "Co 3d": 1, "the rest": 45}}, "structure": {"cell": {"a": 5.216, "c": 8.913}, "sites": [["Co", "2b", 0, 0, 0], ["Sn", "2c", "1/3", "2/3", 0.25], ["Te", "2d", "2/3", "1/3", 0.25], ["O", "12i", 0.0189, 0.3603, 0.631]], "relaxed_in": "r²SCAN+U (U = 2.3 eV on Co)", "starting_structure": "a calculated one from the Alexandria database"}, "ground_state": {"method": "r²SCAN+U", "program": "our DFT code", "energy_above_hull_meV_per_atom": 63, "magnetic_order": "antiferromagnetic"}, "notes_on_the_results": {"notes": ["The rest of the states lies in shells that aren't named, such as most elements' outer s, or in no orbital, as between the atoms. At the conduction-band bottom it is so large that the named shells are a poor description. Most metals' empty p shells aren't projected on, so their neighbours' counts and shares take in part of that weight.", "The remaining notes are on the crystal's structure and ground state.", "The electrons with a U may settle in several states, and this is the lowest that a search found in this cell."]}, "run_times": {"this_property": ["Our DFT code, r²SCAN+U single point with density of states (18 atoms, 108 k-points, 1,008-point k-mesh for the density of states, spin-polarised): 47 s on 16 vCPUs (AMD EPYC)."]}}